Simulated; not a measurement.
{"fragment": "PF", "formula": "PF", "face": "NiSi(111)", "about": "Part of a network of reactions for the thermal atomic layer deposition of NiSi on itself. The slab was cut from the crystal at rev-vdW-DF2's lattice (a = 5.156, b = 3.364, c = 5.600 Å), and is 8.2 Å thick, with its lowest 57% of atoms held and Ni and Si outermost. In rev-vdW-DF2 it had the lowest surface energy, by only 1 to 3%, of 39 endings of 9 low-index faces that aren't polar, each in its smallest cell, at chemical potentials midway between those of the film's equilibria with its two neighbouring solids. In rev-vdW-DF2's tests of this slab with Cl, CO and an adatom, a finer k-mesh than the energies' moved an energy of adsorption by up to 0.01 eV (0.8%), a wider cell (where the site was the same) by 0.009 eV (0.7%), and more held layers by 0.03 eV (2.3%), where the percentages are of those energies' mean size.", "method": "Plane-wave PAW DFT. rev-vdW-DF2 made the structures and vibrations, from starts that learned potentials proposed, and r²SCAN+rVV10, optB88-vdW and RPBE are single points on those structures. optB88-vdW is close kin to rev-vdW-DF2, so their agreement shows little, and RPBE has no dispersion, so it binds large fragments too weakly. A star marks what is adsorbed. Each fragment is alone in its cell on a clean face, where a film that grows is crowded and rough. Energies are electronic, with no zero-point energy unless they say so. The slab is Ni42Si48, with its lowest 51 atoms held, in a cell of 1.16 nm² by 25 Å, with a dipole correction. Its k-mesh is 2×2 shifted for structures and 3×3 shifted for energies, which are extrapolated from a Gaussian smearing of 0.2 eV. Each energy had a search for lower electronic states. rev-vdW-DF2's also tested for a magnet, and the other methods have spin only where it found one. Free molecules and solids were relaxed in rev-vdW-DF2 too, in cells and meshes of their own, and each method has one cutoff for them and the slab. Atoms count as bonded within 1.22 times the sum of their covalent radii plus 0.1 Å, and hollows of different stacking aren't told apart. Wavenumbers are with the slab held still, so by the reduced mass the stretch of a bond to one of its atoms is too low, by up to about half where that atom is much the lighter.", "search": "The learned potential PET-MAD relaxed 40 starts, which were made by docking it at random sites. It then tried 16 changes to the lowest. Another learned potential relaxed 48 more starts. DFT relaxed 4 of the proposed structures.", "known_errors": ["Against 9 binding energies of H, O and small molecules on Ru, Rh and Ir, derived from measurements, the mean absolute error was 0.33 eV (29% of the mean size) in rev-vdW-DF2, 0.49 (43%) in r²SCAN+rVV10, 0.33 (29%) in optB88-vdW and 0.29 (25%) in RPBE. In rev-vdW-DF2, all of them were too strong. RPBE's error is mostly that of NH₃ and two alkanes, which it binds too weakly or not at all. In rev-vdW-DF2, 7 differences between them of over 0.2 eV (0.61 on average) were 25% off, and 100% had the right sign. So rev-vdW-DF2 missed our pass mark (0.2 eV and 25%, with differences under 50% off and 85% right in sign). Trends between faces are barely tested. No measured case had a halogen, a precursor or a large ligand, or was on Mo or a compound.", "A random 75 early fragments were searched again, about three times as hard and from another seed. In rev-vdW-DF2 that found a state over 0.1 eV lower (3% of a mean formation energy) in 6 of them, by at most 0.8 eV. The larger ones among them had had about 50 to 65 starts on PET-MAD, where later ones have 112."], "first_starts_that_became_something_else_on_PET-MAD": {"F* + P*": 13}, "formation_energy_eV": {"reaction": "HF(g) + PH3(g) → PF* + 2 H2(g)", "rev-vdW-DF2": -1.27, "r²SCAN+rVV10": -1.37, "optB88-vdW": -1.24, "RPBE": -0.73, "range": "0.64 eV, 56% of their mean size (0.13 eV without RPBE)", "signs": "agree"}, "in_rev-vdW-DF2": {"bonded": "P to 1 Ni and 3 Si", "bonds_to_the_slab_Å": {"P2–Si(s)": [2.35, 2.36, 2.44], "P2–Ni(s)": [2.54]}, "own_bonds_Å": {"F1–P2": 1.64}, "bader_charge_e": -0.85, "bader_charges_e": {"F1": -0.79, "P2": -0.05}, "work_function_eV": {"clean": 4.92, "with_it": 5.08}, "d_band_centre_of_the_bonded_atoms_when_clean_eV": -2.02, "largest_move_of_a_slab_atom_Å": 0.69, "wavenumbers_cm-1": "95 110 169 244 311 698", "poses_and_their_eV_above_it_on_the_structures_mesh": [["P to 1 Ni and 3 Si", 0.0], ["P to 2 Ni and 3 Si", 0.03], ["P to 3 Si", 0.1]], "structure_Å": "F1 0.00 0.00 2.39; P2 0.47 -0.06 0.83; Si(s) 0.50 1.97 -0.35; Si(s) -0.37 -1.99 -0.25; Ni(s) -1.83 -0.09 -0.25; Si(s) 2.67 -0.82 0.07"}, "run_times": ["a search for a fragment's poses with the learned potential PET-MAD (92 atoms): 260 s on 16 vCPUs (AMD EPYC).", "relaxations with a learned potential, and not DFT (92 atoms): 8 s on one shared H100.", "rev-vdW-DF2 relaxation of a slab, 5 runs (90 to 92 atoms): 40 to 244 s each on 16 vCPUs (AMD EPYC).", "rev-vdW-DF2 single point on a slab, with a search for lower electronic states, 4 runs (90 to 92 atoms): 27 to 417 s each on 16 vCPUs (AMD EPYC).", "r²SCAN+rVV10 single point on a slab, with a search for lower electronic states, 2 runs (90 to 92 atoms): 126 to 221 s each on 16 vCPUs (AMD EPYC, Intel Xeon).", "optB88-vdW single point on a slab, with a search for lower electronic states, 2 runs (90 to 92 atoms): 44 to 93 s each on 16 vCPUs (AMD EPYC, Intel Xeon).", "RPBE single point on a slab, with a search for lower electronic states, 2 runs (90 to 92 atoms): 29 to 59 s each on 16 vCPUs (AMD EPYC).", "rev-vdW-DF2 force constants of an adsorbate by finite differences in the DFT code (92 atoms): 208 s on 16 vCPUs (AMD EPYC)."]}